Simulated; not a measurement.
{"formula": "SrYAgSeS2", "space_group": "Cmcm", "property": "dielectric response", "method": {"name": "r²SCAN perturbation theory, at 0 K", "program": "dft", "known_error": "In our tests against measurements, in r²SCAN, electronic permittivities over 5, in transition metals' compounds, were typically 16% too high (12 crystals), and static ones under 20 in those compounds were 13% off (10, mostly measured at room temperature)."}, "notes": ["The indices and the reflectance, at normal incidence, hold well below the gap and above the vibrations, and the polarisability is by Clausius and Mossotti's relation. A single permittivity is a mean over directions, and the single index and the reflectance follow from the mean electronic permittivity. The principal indices are listed lowest first, and the birefringence is their spread.", "Tensors have x along a and y in the plane of a and b, and a Born tensor is that of the atom at its site's listed position, with a row for each direction of the field.", "The listed frequencies are harmonic, at Γ and transverse, with each degenerate set given once. Stability away from Γ wasn't calculated.", "The remaining notes are on the crystal's structure and ground state.", "r²SCAN puts Cu's and Ag's filled d levels too high, so such a compound's gap is typically 0.6 to 1.1 eV too narrow, and can close."], "caution": "Some of these results are doubtful; see the notes after them.", "structure": {"cell": {"a": 4.06, "b": 13.579, "c": 10.621}, "sites": [["Ag", "4c", 0, 0.4747, 0.25], ["Sr", "4c", 0, 0.765, 0.25], ["Y", "4a", 0, 0, 0], ["Se", "4c", 0, 0.0961, 0.25], ["S", "8f", 0, 0.3667, 0.0605]], "relaxed_in": "r²SCAN", "starting_structure": "a calculated one from the Open Quantum Materials Database"}, "values": {"static_permittivity": 17.8, "electronic_permittivity": 5.9, "ionic_permittivity": 11.9, "refractive_index": 2.43, "principal_refractive_indices": [2.327, 2.474, 2.485], "birefringence": 0.158, "reflectance_below_the_gap": 0.174, "electronic_polarisability_Å3_per_formula_unit": 21.7, "static_permittivity_tensor": [[17.1, 0, 0], [0, 11.9, 0], [0, 0, 24.5]], "electronic_permittivity_tensor": [[6.17, 0, 0], [0, 5.42, 0], [0, 0, 6.12]], "born_charges_e": [{"site": "Ag", "mean": 0.47, "tensor": [[0.49, 0, 0], [0, 0.53, 0], [0, 0, 0.39]]}, {"site": "Sr", "mean": 2.8, "tensor": [[2.65, 0, 0], [0, 3.42, 0], [0, 0, 2.35]]}, {"site": "Y", "mean": 3.69, "tensor": [[4.45, 0, 0], [0, 2.34, 0], [0, -0.13, 4.27]]}, {"site": "Se", "mean": -2.24, "tensor": [[-2.06, 0, 0], [0, -2.02, 0], [0, 0, -2.64]]}, {"site": "S", "mean": -2.36, "tensor": [[-2.77, 0, 0], [0, -2.13, 0.29], [0, 0.38, -2.18]]}], "infrared_active_frequencies_cm-1": [34, 71, 88, 95, 98, 101, 132, 139, 147, 161, 180, 182, 198, 240, 256, 277], "permittivity_that_each_adds": [2.34, 0.03, 0.12, 0.05, 0.05, 1.71, 1.37, 1.28, 0.06, 3.47, 0.08, 0.25, 0.61, 0.44, 0.07, 0.02], "other_optical_frequencies_cm-1": [49, 53, 63, 72, 82, 94, 120, 133, 160, 172, 175, 179, 185, 222, 240, 270, 272], "highest_polar_longitudinal_frequency_cm-1": 287}, "ground_state": {"method": "r²SCAN", "program": "dft", "energy_above_hull_meV_per_atom": 70, "magnetic_order": "none"}, "notes_on_the_results": {"notes": ["The k-mesh may be coarse for the vibrations. It wasn't refined further, since a small error in their forces would change the static permittivity by under 4%.", "Of the 11.9 that the ions add to the mean permittivity, 3.47 comes from the vibration at 161 cm⁻¹ (kinetic energy 45% S, 30% Y and 16% Se), 2.34 from that at 34 cm⁻¹ (57% Sr and 21% Y) and 1.71 from that at 101 cm⁻¹ (43% Y, 33% S and 21% Sr). The polar vibrations' mean frequency, weighted by what each adds and taken over inverse squares, is 69 cm⁻¹.", "The lowest optical vibration's kinetic energy is 57% Sr and 21% Y, and the highest one's 86% S.", "The structure's symmetry forbids piezoelectricity."]}, "run_times": {"this_property": ["r²SCAN DFPT Γ-point phonons, permittivity and Born charges with their ground state (12 atoms, 81 k-points, further k-points of its own for the field's response): 96 s on 16 vCPUs (Intel Xeon)."]}}